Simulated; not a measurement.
{"formula": "Ce4NpO10", "space_group": "I4/mmm", "property": "band gap", "method": {"name": "HSE06, without phonons or spin–orbit coupling", "program": "dft", "known_error": "We have no test on such magnets, and in our tests on four magnetic dioxides of actinides HSE06 missed the measured gap by 0.3 eV on average."}, "notes": ["The least direct gap is taken within one spin.", "HSE06 with spin–orbit coupling isn't set up here for magnets.", "Spin–orbit coupling, which is left out, splits a partly filled f shell, and may change this gap markedly.", "Coordinates of k are in the reciprocal axes of the conventional cell.", "The remaining notes are on the crystal's structure and ground state.", "A partly filled 5f shell has several states in r²SCAN, and a calculation can end in one that is up to 0.1 eV per atom above the lowest, with another gap and another ranking of the magnetic orders.", "The ground state's moments on neptunium are the spins alone, without the orbital moments that spin–orbit coupling brings. The real moments on neptunium, and their order, may be quite different, or they may vanish.", "r²SCAN puts the filled 5f levels of neptunium too high and the empty ones too low, so the real gap may be much wider than r²SCAN's, as it was by 1.5 to 2 eV in our tests of three dioxides.", "The ground state's two gaps alone don't show whether spin–orbit coupling has inverted the bands.", "r²SCAN can choose the wrong magnetic order, or give one to a crystal that really has none."], "caution": "The crystal's structure or ground state is in some doubt; see the notes after the results.", "structure": {"cell": {"a": 3.843, "c": 27.166}, "sites": [["Ce", "4e", 0, 0, 0.2], ["Ce", "4e", 0, 0, 0.4], ["Np", "2a", 0, 0, 0], ["O", "4d", 0, 0.5, 0.25], ["O", "8g", 0, 0.5, 0.0493], ["O", "8g", 0, 0.5, 0.1499]], "relaxed_in": "r²SCAN", "starting_structure": "a guess, made by putting other elements into another crystal's structure, and relaxing or resizing it with learned potentials"}, "values": {"band_gap_eV": 1.98, "gap_type": "indirect", "valence_top_at": "zone-boundary point k = (0.5, 0.5, 0)", "conduction_bottom_at": "zone-boundary point k = (0.5, 0, 0.5)", "least_direct_gap_eV": 2.05, "least_direct_gap_at": "zone-boundary point k = (0.5, 0.5, 0.5)", "band_gap_with_spin_orbit_eV": null}, "ground_state": {"method": "r²SCAN", "program": "dft", "energy_above_hull_meV_per_atom": 1, "band_gap_eV": 0.3, "band_gap_with_spin_orbit_eV": 0.17, "magnetic_order": "ferromagnetic", "kind_of_order_is_decided_in_this_method": false}, "notes_on_the_results": {"notes": ["Both edges belong to the majority spin.", "The remaining notes are on the crystal's structure and ground state.", "The magnetic order is undecided, since the lowest states are too close to rank with confidence.", "The magnetic order is in doubt, since the runs that ranked the orders may have filled the orbitals differently."]}, "run_times": {"this_property": ["HSE06 single point with band energies, 2 runs (15 atoms, 49 k-points, bands at 7 k-points, spin-polarised): 5.4 to 6.2 min each on 16 vCPUs (Intel Xeon).", "PBEsol+U single point, 2 runs (15 atoms, 25 k-points, spin-polarised): 31 to 37 s each on 4 vCPUs (Intel Xeon).", "PBEsol+U search for the lowest filling of the orbitals (15 atoms, 25 k-points, spin-polarised, light settings): 3.4 min on 4 vCPUs (Intel Xeon).", "Together these used 3.4 vCPU-hours."]}}